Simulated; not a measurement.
{"formula": "InNbS2", "space_group": "P-6m2", "property": "optical response and colour of a metal", "method": {"name": "r²SCAN", "program": "dft", "known_error": "In our tests on 21 metals, its reflectance near 633 nm missed the measured one by 4 percentage points in the median, but by 19 to 28 in copper, TiN and AuAl₂, and in an earlier test by 38 in VN."}, "notes": ["The spectrum is that of independent particles, without local fields or spin–orbit coupling. The free electrons' damping isn't calculated, but taken as 0.1 eV. The transitions between bands are smeared by 0.1 eV, and their lifetimes, which would smooth peaks and dips, are left out.", "A reflectance is a flat surface's at normal incidence, and the colour is that of its mirror reflection in daylight. They and ε are means over polarisations. The film is free-standing and has that mean ε, and the sunlight is AM1.5G. The sphere is far smaller than the wavelength, and a value for a range is a mean over photon energy. The dip is the lowest clear local minimum from 390 to 750 nm, and its place is only rough.", "The lowest plasmon is taken as the first energy at which ε₁ rises through zero with an ε₂ under 2, or under 5 if that zero is sharp. The strongest peak of energy loss can lie far higher. Over 8 eV ε₁ often grazes zero, so the plasmon can be many eV wide, and another zero could have counted. Its energy hasn't been tested against measurement."], "structure": {"cell": {"a": 3.361, "c": 8.244}, "sites": [["In", "1a", 0, 0, 0], ["Nb", "1b", 0, 0, 0.5], ["S", "2h", "1/3", "2/3", 0.3106]], "relaxed_in": "r²SCAN", "starting_structure": "a calculated one from the Materials Project"}, "values": {"unscreened_plasma_energy_of_free_electrons_eV": 2.33, "least_unscreened_plasma_energy_over_polarisations_eV": 2.12, "polarisation_of_plasmon_and_onset": "across c", "lowest_plasmon_eV": 19.51, "interband_onset_eV": null, "reflectance_percent": {"450 nm": 51, "550 nm": 42, "633 nm": 37, "650 nm": 38}, "permittivity_at_633_nm": {"ε1": 8.1, "ε2": 9.9}, "dip_in_reflectance": {"wavelength_nm": 620, "reflectance_percent": 36}, "interband_ε2": {"0.5 eV": 20, "0.75 eV": 23, "1 eV": 19, "1.25 eV": 16, "1.5 eV": 9.5, "2 eV": 9.4, "3 eV": 12, "5 eV": 14}, "colour_CIELAB": {"L*": 71, "a*": -4, "b*": -10, "C*": 10}, "sunlight_absorbed_by_an_opaque_piece_percent": 56, "daylight_through_a_10_nm_film_percent": 32, "width_of_hyperbolic_range_eV": 0.0, "absorption_of_a_small_sphere_in_water_um2_per_um3": {"400 to 700 nm": 10, "700 to 1350 nm": 5.5}, "mean_interband_ε2_from_800_to_2500_nm": 18}, "ground_state": {"method": "r²SCAN", "program": "dft", "energy_above_hull_meV_per_atom": 38, "magnetic_order": "none"}, "notes_on_the_results": {"notes": ["The free electrons' plasma energy is 2.33 eV (2.4 across c and 2.1 along c). The plasmon is given for light polarised across c, where the crystal conducts best. That polarisation's ε₁ first rises through zero at 0.35 eV, but with an ε₂ of 28 that is too damped to count as a plasmon. The lowest zero that is sharp, or has little loss, is the plasmon at 19.51 eV.", "Up to 8 eV, the mean ε₂ of the transitions between bands has local peaks of 24 at 0.7 eV, 14 at 1.7 eV, 19 at 2.6 eV and 14 at 4.9 eV. For light polarised across c, the ε₂ of the transitions between bands is already over 1 at 0.3 eV, the lowest energy that is looked at, so no onset is given. A clear window, in which it stays under 1 just above the plasmon, is looked for only where the plasmon lies under 5 eV.", "At 633 nm, by axis, ε is 7.6 + 13i across c and 9.2 + 3.0i along c. Depending on the polarisation, it reflects 41% across c and 27% along c, a contrast of 14 points.", "Between 0.5 and 5 eV, a small sphere of it in water absorbs with its most prominent peak at 3.72 eV, where its cross-section for each volume is 37 μm² per μm³ and ε is −0.61 + 7.6i for the polarisation that absorbs most. The sphere's plasmon needs ε₁ near −3.5 and a small ε₂.", "From 4.94 eV to 5.86 eV, ε₁ is negative for one polarisation and positive for another, and that is the widest of several such stretches. But to count as hyperbolic it has to be larger in size than ε₂ in both, and no such range is 0.05 eV wide. Within that stretch it comes nearest at 5.44 eV, where ε is −2.5 + 8.6i across c and 4.2 + 14i along c.", "The remaining notes are on the crystal's structure and ground state.", "The crystal lies 38 meV per atom above another structure of this formula, one from the Materials Project in space group P-6m2 too but with its atoms arranged differently."]}, "run_times": {"this_property": ["r²SCAN single point with independent-particle optics (4 atoms, 1,014 k-points, 29 empty bands): 6.4 min on 4 vCPUs (AMD EPYC)."]}}